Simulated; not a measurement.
{"formula": "MnAl", "space_group": "Pmma", "property": "surface energy and work function", "of": {"face": "(1 0 1)", "termination": "Al, with Mn at 0.38 Å and Al at 0.54 Å beneath it as cut"}, "method": {"name": "r²SCAN on a slab", "program": "dft", "known_error": "In our r²SCAN tests on four faces of Fe and Ni, work functions were 0.25 to 1.0 eV too low, and Fe's mean surface energy matched measurement; other magnets' are untested."}, "notes": ["The slab was started in the crystal's magnetic order, and no other was tried at the face.", "The surface stress is rough: in our test on one face of a metal, it went from 0.8 to 1.9 N/m with the mesh and the thickness.", "The moments are sizes, for each element's outermost atoms, however deep those lie. Each is within a sphere whose radius is about 0.4 of its atom's shortest bond, so a change in that bond at the face changes the value by that alone.", "The cut breaks 41.1 Mn–Al (2.67 to 2.69 Å), 7.7 Al–Al (2.78 to 2.79 Å) and 2.6 Mn–Mn (2.75 Å) bonds per nm², for the two new faces together.", "The slab is bare and stoichiometric. A learned potential (PET-OMat) chose its cut and starting positions, from which r²SCAN relaxed it. A reconstruction may have been missed, and no other thickness was tried.", "The remaining notes are on the crystal's structure and ground state.", "r²SCAN can give a metal moments that are too large, or that the real one lacks, and can choose the wrong order.", "r²SCAN's large moments on Mn made several metals' volumes over 5% too large in our tests."], "caution": "The crystal's structure or ground state is in some doubt; see the notes after the results.", "structure": {"cell": {"a": 13.201, "b": 2.786, "c": 4.554}, "sites": [["Mn", "2e", 0.25, 0, 0.0574], ["Mn", "4i", 0.0821, 0, 0.6861], ["Al", "2f", 0.25, 0.5, 0.5624], ["Al", "4j", 0.0836, 0.5, 0.1872]], "relaxed_in": "r²SCAN", "starting_structure": "a calculated one from the Alexandria database", "slab": {"atoms": 72, "thickness_A": 12.9, "surface_cell": {"a": 2.79, "b": 27.93, "gamma": 90.0}}}, "values": {"surface_energy_J_per_m2": 1.8, "work_function_eV": 4.42, "tensile_surface_stress_averaged_over_directions_N_per_m": 1.0, "outer_atoms_move_out_from_slab_middle_A": {"Al": -0.08}, "moment_within_spheres_of_topmost_atoms_μB": {"Mn": 3.94}, "their_moment_within_spheres_in_the_crystal_μB": {"Mn": 3.27}}, "ground_state": {"method": "r²SCAN", "program": "dft", "energy_above_hull_meV_per_atom": 11, "magnetic_order": "antiferromagnetic"}, "notes_on_the_results": {"notes": ["Another cut of this face gives 1.81 J/m².", "The remaining notes are on the crystal's structure and ground state.", "The crystal lies 11 meV per atom above another structure of this formula, one from the Materials Project in space group P4/mmm."]}, "run_times": {"this_property": ["The learned potential PET-OMat, first guess at the structure, which DFT may not use (24 atoms): 9 s on 4 vCPUs (AMD EPYC).", "The learned potential PET-OMat, screening and relaxations of candidate slabs, 4 runs: from 73 s (at most 96 atoms, 1 face) to 2.0 min (at most 155 atoms, 5 faces) on 16 vCPUs, summing to 6.4 min.", "r²SCAN relaxation in a fixed cell, 5 runs (spin-polarised, cell with vacuum, 5 steps): from 46 s (24 atoms, 52 k-points) to 2.9 min (72 atoms, 26 k-points) on 16 vCPUs (AMD EPYC), summing to 9.0 min.", "r²SCAN single point, 8 runs (spin-polarised): from 26 s (24 atoms, 800 k-points) to 3.9 min (72 atoms, 40 k-points, cell with vacuum) on 16 vCPUs (AMD EPYC), summing to 12 min.", "Together these used 7.4 vCPU-hours.", "These runs were for 5 cuts of its faces together."]}}